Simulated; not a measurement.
{"formula": "GdFeO3", "space_group": "Pnma", "property": "phonon spectrum", "method": {"name": "harmonic phonons by finite displacements in r²SCAN+U", "program": "The DFT code for the forces and phonopy 4.13 for the interpolation, with our own scripts for the force constants and sums", "known_error": "In our tests of r²SCAN on magnetic insulators, mostly with a U, the highest optical frequency at Γ, without any longitudinal shift, was typically 1% from the measured one and at worst 35% (17 crystals), and the entropy, which lacks the spins' part, up to 22% too low (4)."}, "notes": ["The force constants are from frozen waves at 8 distinct wavevectors, on a superlattice that is at least 10 Å across.", "Its magnetic state has less symmetry than its space group, as has any distortion that comes with it, which can split modes, and where it makes two kinds of one named point, the softer is listed.", "The LO–TO splitting is from Born charges and ε∞ found by perturbation theory with PBEsol+U, on the crystal as relaxed in PBEsol+U, with a U of 3.5 eV on Fe, so the longitudinal modes and the highest frequency are less sure than the rest.", "The sums over the modes are given whether or not the crystal survives to each temperature, and leave out anharmonicity, thermal expansion and the spins' part.", "An instability between the calculated wavevectors could be missed, as could a weak one to a uniform strain.", "The Debye temperature is that of a Debye spectrum with the same mean frequency, and can lie far from the usual one, which rests on the sound waves.", "The dispersion's lines are in the reciprocal axes of the conventional cell, and run from Γ up to the wave that doubles the primitive cell. A point with * is interpolated, which is least sure for the lowest branches, and can make a real mode imaginary. At ζ = 0 the longitudinal modes have their shift for that direction.", "Wavevectors q are in the reciprocal axes of the conventional cell.", "The remaining notes are on the crystal's structure and ground state.", "In our tests on oxides, the gap in r²SCAN with a U missed measured ones by 0.5 eV on average, and was about as often too wide as too narrow.", "r²SCAN+U can choose the wrong magnetic order, or give one to a crystal that really has none."], "caution": "The crystal's structure or ground state is in some doubt; see the notes after the results.", "values": {"has_imaginary_modes": false, "highest_frequency_cm-1": 650, "optical_frequencies_at_gamma_cm-1": [83, 102, 108, 109, 112, 126, 136, 147, 157, 159, 163, 166, 172, 189, 201, 239, 240, 245, 248, 253, 268, 281, 288, 291, 305, 305, 306, 315, 324, 325, 333, 340, 346, 347, 348, 349, 385, 394, 413, 416, 421, 421, 454, 468, 474, 486, 487, 490, 514, 516, 527, 527, 529, 543, 600, 621, 649], "frequencies_at_zone_boundary_cm-1": {"q = (0, 1/2, 0)": [68, 68, 76, 76, 99, 99, 111, 111, 128, 128, 133, 133, 169, 169, 179, 179, 216, 216, 235, 235, 243, 243, 256, 256, 294, 294, 294, 294, 304, 304, 318, 318, 327, 327, 335, 335, 372, 372, 373, 373, 411, 411, 444, 444, 452, 452, 459, 459, 503, 503, 508, 508, 511, 511, 528, 528, 617, 617, 643, 643], "q = (1/2, 0, 1/2)": [69, 69, 81, 81, 95, 95, 104, 104, 108, 108, 159, 159, 165, 165, 185, 185, 200, 200, 244, 244, 249, 249, 253, 253, 264, 264, 292, 292, 316, 316, 318, 318, 325, 325, 374, 374, 380, 380, 398, 398, 399, 399, 409, 409, 424, 424, 470, 470, 507, 507, 519, 519, 525, 525, 547, 547, 600, 600, 627, 627], "q = (1/2, 1/2, 0)": [77, 77, 77, 77, 96, 96, 96, 96, 123, 123, 123, 123, 209, 209, 209, 209, 230, 230, 230, 230, 246, 246, 246, 246, 272, 272, 272, 272, 310, 310, 310, 310, 337, 337, 337, 337, 388, 388, 388, 388, 415, 415, 415, 415, 475, 475, 475, 475, 483, 483, 483, 483, 523, 523, 523, 523, 640, 640, 640, 640], "q = (1/2, 0, 0)": [79, 79, 87, 87, 102, 102, 103, 103, 122, 122, 125, 125, 165, 165, 220, 220, 223, 223, 224, 224, 245, 245, 260, 260, 265, 265, 283, 283, 312, 312, 315, 315, 335, 335, 350, 350, 357, 357, 402, 402, 414, 414, 423, 423, 453, 453, 462, 462, 496, 496, 514, 514, 519, 519, 533, 533, 625, 625, 636, 636], "q = (0, 0, 1/2)": [82, 82, 85, 85, 86, 86, 102, 102, 113, 113, 140, 140, 171, 171, 212, 212, 212, 212, 228, 228, 246, 246, 253, 253, 283, 283, 283, 283, 298, 298, 323, 323, 332, 332, 356, 356, 357, 357, 401, 401, 401, 401, 414, 414, 443, 443, 454, 454, 476, 476, 519, 519, 530, 530, 546, 546, 625, 625, 642, 642], "q = (1/2, 1/2, 1/2)": [82, 82, 82, 82, 94, 94, 94, 94, 124, 124, 124, 124, 188, 188, 188, 188, 235, 235, 236, 236, 239, 239, 240, 240, 280, 280, 281, 281, 313, 313, 313, 313, 353, 353, 353, 353, 378, 378, 378, 378, 406, 406, 407, 407, 460, 460, 460, 460, 500, 500, 501, 501, 533, 533, 533, 533, 625, 625, 625, 625], "q = (0, 1/2, 1/2)": [82, 82, 88, 88, 99, 99, 99, 99, 104, 104, 119, 119, 202, 202, 209, 209, 227, 227, 229, 229, 242, 242, 243, 243, 272, 272, 290, 290, 298, 298, 313, 313, 328, 328, 348, 348, 378, 378, 392, 392, 402, 402, 408, 408, 453, 453, 470, 470, 479, 479, 484, 484, 526, 526, 552, 552, 638, 638, 643, 643]}, "dispersion_cm-1": {"(ζ, 0, 0)": {"ζ = 0": [0, 0, 0, 83, 102, 108, 109, 112, 126, 136, 147, 157, 159, 163, 166, 172, 192, 201, 240, 245, 248, 253, 256, 268, 281, 288, 293, 305, 306, 315, 324, 325, 333, 340, 346, 347, 348, 349, 385, 394, 397, 413, 421, 421, 454, 468, 474, 483, 486, 487, 490, 516, 527, 527, 529, 543, 600, 608, 621, 649], "ζ = 1/4*": [46, 54, 79, 87, 95, 109, 114, 116, 116, 118, 132, 141, 162, 167, 188, 191, 197, 207, 241, 242, 248, 251, 262, 271, 273, 280, 286, 286, 304, 317, 323, 325, 330, 338, 347, 350, 351, 360, 374, 398, 404, 423, 424, 433, 445, 446, 474, 478, 486, 498, 501, 513, 525, 528, 530, 534, 613, 614, 625, 648], "ζ = 1/2": [79, 79, 87, 87, 102, 102, 103, 103, 122, 122, 125, 125, 165, 165, 220, 220, 223, 223, 224, 224, 245, 245, 260, 260, 265, 265, 283, 283, 312, 312, 315, 315, 335, 335, 350, 350, 357, 357, 402, 402, 414, 414, 423, 423, 453, 453, 462, 462, 496, 496, 514, 514, 519, 519, 533, 533, 625, 625, 636, 636]}, "(0, ζ, 0)": {"ζ = 0": [0, 0, 0, 83, 102, 108, 109, 112, 126, 136, 147, 157, 163, 165, 172, 187, 189, 201, 239, 240, 245, 248, 253, 281, 288, 291, 293, 305, 306, 308, 315, 324, 325, 333, 346, 347, 348, 349, 385, 394, 413, 416, 421, 421, 454, 466, 468, 474, 486, 487, 493, 514, 516, 527, 529, 543, 600, 609, 621, 649], "ζ = 1/4*": [37, 41, 64, 85, 100, 101, 104, 115, 125, 127, 143, 148, 166, 170, 171, 187, 197, 213, 232, 241, 246, 246, 249, 272, 284, 292, 294, 302, 308, 311, 317, 320, 324, 326, 342, 343, 355, 359, 382, 387, 412, 413, 429, 429, 455, 458, 465, 478, 487, 493, 499, 511, 513, 523, 525, 539, 609, 614, 630, 649], "ζ = 1/2": [68, 68, 76, 76, 99, 99, 111, 111, 128, 128, 133, 133, 169, 169, 179, 179, 216, 216, 235, 235, 243, 243, 256, 256, 294, 294, 294, 294, 304, 304, 318, 318, 327, 327, 335, 335, 372, 372, 373, 373, 411, 411, 444, 444, 452, 452, 459, 459, 503, 503, 508, 508, 511, 511, 528, 528, 617, 617, 643, 643]}, "(0, 0, ζ)": {"ζ = 0": [0, 0, 0, 83, 102, 108, 109, 112, 126, 136, 147, 157, 159, 163, 166, 188, 189, 201, 239, 240, 245, 248, 268, 273, 288, 291, 305, 305, 306, 315, 318, 325, 325, 333, 340, 347, 348, 349, 360, 394, 413, 416, 421, 421, 454, 468, 474, 482, 487, 490, 514, 514, 516, 527, 527, 529, 600, 606, 621, 649], "ζ = 1/4*": [48, 50, 88, 90, 91, 104, 105, 113, 116, 118, 123, 151, 160, 179, 183, 189, 203, 212, 228, 229, 241, 267, 269, 270, 277, 287, 291, 294, 299, 313, 313, 322, 326, 346, 351, 352, 353, 356, 364, 388, 406, 417, 425, 428, 440, 442, 453, 473, 480, 507, 512, 513, 524, 527, 530, 544, 614, 619, 624, 650], "ζ = 1/2": [82, 82, 85, 85, 86, 86, 102, 102, 113, 113, 140, 140, 171, 171, 212, 212, 212, 212, 228, 228, 246, 246, 253, 253, 283, 283, 283, 283, 298, 298, 323, 323, 332, 332, 356, 356, 357, 357, 401, 401, 401, 401, 414, 414, 443, 443, 454, 454, 476, 476, 519, 519, 530, 530, 546, 546, 625, 625, 642, 642]}}, "density_of_states": {"bin_width_cm-1": 40, "percent_of_modes": [0, 3, 12, 4, 5, 8, 9, 9, 8, 6, 7, 6, 7, 6, 0, 5, 1]}, "mean_frequency_cm-1": 321, "mean_frequency_by_element_cm-1": {"Gd": 129, "Fe": 257, "O": 406}, "debye_temperature_of_the_mean_frequency_K": 615, "widest_gap_cm-1": 48, "branch_groups": [{"branches": 56, "range_cm-1": [0, 552], "kinetic_energy_percent": {"O": 58, "Gd": 21, "Fe": 21}}, {"branches": 4, "range_cm-1": [600, 650], "kinetic_energy_percent": {"O": 95}}], "zero_point_energy_meV_per_atom": 59.6, "vibrational_free_energy_meV_per_atom": {"50 K": 59, "100 K": 58, "200 K": 48, "298 K": 31, "600 K": -61, "1000 K": -239}, "vibrational_entropy_J_per_K_mol_atoms": {"50 K": 1.4, "100 K": 5.1, "200 K": 13.5, "298 K": 20.8, "600 K": 36.2, "1000 K": 48.5}, "isochoric_heat_capacity_J_per_K_mol_atoms": {"50 K": 3.1, "100 K": 8.3, "200 K": 16.2, "298 K": 20.0, "600 K": 23.5, "1000 K": 24.4}, "isochoric_specific_heat_at_298_K_J_per_g_K": 0.383, "mean_on_site_force_constant_N_per_m": {"Gd": 206, "Fe": 248, "O": 171}, "rms_displacement_along_one_axis_at_298_K_Å": {"Gd": 0.069, "Fe": 0.063, "O": 0.076}, "rms_displacement_along_one_axis_at_0_K_Å": {"Gd": 0.032, "Fe": 0.037, "O": 0.055}, "rms_displacement_by_axis_at_298_K_Å": {"Gd": {"a": 0.065, "b": 0.071, "c": 0.07}, "Fe": {"a": 0.064, "b": 0.061, "c": 0.063}, "O": {"a": 0.075, "b": 0.078, "c": 0.076}}}, "measured": ["Measured: highest zone-centre phonon 640.5 cm⁻¹ (powder, 80 K, Raman)."], "structure": {"cell": {"a": 5.619, "b": 7.684, "c": 5.347}, "sites": [["Gd", "4c", 0.0638, 0.25, 0.4831], ["Fe", "4a", 0, 0, 0], ["O", "4c", 0.4653, 0.25, 0.6039], ["O", "8d", 0.1987, 0.554, 0.6967]], "relaxed_in": "r²SCAN+U (U = 2.5 eV on Fe)", "starting_structure": "a measured one from the Crystallography Open Database"}, "ground_state": {"method": "r²SCAN+U", "program": "dft", "energy_above_hull_meV_per_atom": 0, "magnetic_order": "antiferromagnetic", "kind_of_order_is_decided_in_this_method": false}, "notes_on_the_results": {"notes": ["The optical frequencies at Γ are without the shift of the longitudinal modes, which takes none above the highest.", "The zone's boundary is listed only where a wave doubles the cell. The softest mode there has 70% of its kinetic energy on Gd, 16% on Fe and 13% on O, and moves the atoms mostly along c. Gd moves furthest.", "The forces are those of its calculated antiferromagnetic order at 0 K.", "The remaining notes are on the crystal's structure and ground state.", "Learned potentials relaxed some other structures of this formula and put them higher, and DFT didn't calculate them, so one may still be lower.", "The magnetic order is undecided, since the lowest states are too close to rank with confidence."]}, "run_times": {"this_property": ["r²SCAN+U single point, 136 runs (spin-polarised): from 15 s (20 atoms, 64 k-points) to 94 s (40 atoms, 32 k-points) on 16 vCPUs (AMD EPYC), summing to 1.7 h.", "PBEsol+U single point (20 atoms, 36 k-points, spin-polarised): 25 s on 4 vCPUs (AMD EPYC).", "PBEsol+U single point (20 atoms, 180 k-points, spin-polarised): 21 s on 16 vCPUs (AMD EPYC).", "PBEsol+U relaxation (20 atoms, 36 k-points, spin-polarised, 6 steps): 14 s on 16 vCPUs (AMD EPYC).", "PBEsol+U single point with band energies, 2 runs (20 atoms, 180 k-points, spin-polarised): 23 s (bands at 5 k-points) and 48 s (bands at 102 k-points) on 16 vCPUs (AMD EPYC).", "PBEsol+U DFPT permittivity and Born charges with their ground state (20 atoms, 72 k-points, further k-points of its own for the field's response, spin-polarised): 59 s on 16 vCPUs (AMD EPYC).", "phonopy, phonon spectrum and thermal properties from given force constants (20 atoms): 7 s on 4 vCPUs (Intel Xeon).", "phonopy, phonon density of states from given force constants (20 atoms): 2 s on 4 vCPUs (Intel Xeon).", "phonopy, phonon dispersion from given force constants (20 atoms): 2 s on 4 vCPUs (Intel Xeon).", "Together these used 28 vCPU-hours."]}}